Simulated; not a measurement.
{"fragment": "Ir(CH2CHCHCH2)Cp", "formula": "IrC9H11", "abbreviations": {"Cp": "cyclopentadienyl, C5H5"}, "face": "Ir(100)", "about": "Part of a network of reactions for the thermal atomic layer deposition of Ir on itself. The slab was cut from the crystal at rev-vdW-DF2's lattice (a = 3.859 Å), and is 7.7 Å thick, with its lowest 60% of atoms held. In rev-vdW-DF2 its surface energy is 22% above that of the lowest face that was tried, (111). In rev-vdW-DF2's tests of this slab with Cl, CO and an adatom, a finer k-mesh than the energies' moved an energy of adsorption by up to 0.009 eV (0.5%), a wider cell (where the site was the same) by 0.02 eV (0.9%), and more held layers by 0.06 eV (3.3%), where the percentages are of those energies' mean size. This face is as it was cut. A real clean Ir(100) takes on a denser, nearly hexagonal top layer, which many adsorbates undo, and which wasn't calculated.", "method": "Plane-wave PAW DFT. rev-vdW-DF2 made the structures and vibrations, from starts that learned potentials proposed, and r²SCAN+rVV10, optB88-vdW and RPBE are single points on those structures. optB88-vdW is close kin to rev-vdW-DF2, so their agreement shows little, and RPBE has no dispersion, so it binds large fragments too weakly. A star marks what is adsorbed. Each fragment is alone in its cell on a clean face, where a film that grows is crowded and rough. Energies are electronic, with no zero-point energy unless they say so. The slab is Ir125, with its lowest 75 atoms held, in a cell of 1.86 nm² by 27.5 Å, with a dipole correction. Its k-mesh is 2×2 shifted for structures and 3×3 shifted for energies, which are extrapolated from a Gaussian smearing of 0.2 eV. Each energy had a search for lower electronic states. rev-vdW-DF2's also tested for a magnet, and the other methods have spin only where it found one. Free molecules and solids were relaxed in rev-vdW-DF2 too, in cells and meshes of their own, and each method has one cutoff for them and the slab. Atoms count as bonded within 1.22 times the sum of their covalent radii plus 0.1 Å, and hollows of different stacking aren't told apart. Wavenumbers are with the slab held still, so by the reduced mass the stretch of a bond to one of its atoms is too low, by up to about half where that atom is much the lighter.", "search": "The learned potential PET-MAD relaxed 112 starts, which were made by bringing the free molecule down onto the face, so a form that lies behind a barrier isn't among them. It then tried 96 changes to the lowest. Another learned potential relaxed 144 more starts. DFT relaxed 4 of the proposed structures. Its metal stayed off the slab. ", "known_errors": ["Against 9 binding energies of H, O and small molecules on Ru, Rh and Ir, derived from measurements, the mean absolute error was 0.33 eV (29% of the mean size) in rev-vdW-DF2, 0.49 (43%) in r²SCAN+rVV10, 0.33 (29%) in optB88-vdW and 0.29 (25%) in RPBE. In rev-vdW-DF2, all of them were too strong. RPBE's error is mostly that of NH₃ and two alkanes, which it binds too weakly or not at all. In rev-vdW-DF2, 7 differences between them of over 0.2 eV (0.61 on average) were 25% off, and 100% had the right sign. So rev-vdW-DF2 missed our pass mark (0.2 eV and 25%, with differences under 50% off and 85% right in sign). Trends between faces are barely tested. No measured case had a halogen, a precursor or a large ligand, or was on Mo or a compound.", "In all 26 whole reactions that were checked against tabulated enthalpies (of metal halides, carbonyls and RuO₄), all four methods put the way from the gaseous precursor to the film too far uphill, by a mean 1.6 to 1.9 eV a molecule (47% to 57% of the mean size). Their spread doesn't show this error, and how it's shared among the steps is unknown.", "A random 75 early fragments were searched again, about three times as hard and from another seed. In rev-vdW-DF2 that found a state over 0.1 eV lower (3% of a mean formation energy) in 6 of them, by at most 0.8 eV. The larger ones among them had had about 50 to 65 starts on PET-MAD, where later ones have 112."], "first_starts_that_became_something_else_on_PET-MAD": {"Ir(CH2CHCHCH)(Cp)* + H*": 1}, "adsorption_energy_eV": {"reaction": "Ir(CH2CHCHCH2)Cp(g) → Ir(CH2CHCHCH2)(Cp)*", "rev-vdW-DF2": -1.49, "r²SCAN+rVV10": -1.89, "optB88-vdW": -1.43, "RPBE": 0.16, "range": "2.05 eV, 165% of their mean size (0.46 eV without RPBE)", "signs": "differ, but only by RPBE's"}, "formation_energy_eV": {"reaction": "Ir(solid) + 9 CH4(g) → Ir(CH2CHCHCH2)(Cp)* + 12.5 H2(g)", "rev-vdW-DF2": 9.91, "r²SCAN+rVV10": 10.76, "optB88-vdW": 9.97, "RPBE": 12.37, "range": "2.46 eV, 23% of their mean size (0.85 eV without RPBE)", "signs": "agree"}, "desorption": {"about": "Whole, by detailed balance with an ideal gas, assuming that every collision sticks with no barrier, on 15 sites a nm². It may react sooner. The adsorbate's atoms vibrate harmonically on a rigid slab, with imaginary modes and those under 50 cm⁻¹ raised to that, which understates the entropy of what is loosely bound.", "°C": [200, 300, 400], "rev-vdW-DF2_zero_point_change_on_adsorbing_eV": -0.08, "free_energy_of_adsorption_at_10_Pa_eV": {"rev-vdW-DF2": [-0.21, 0.06, 0.32], "r²SCAN+rVV10": [-0.61, -0.34, -0.07], "optB88-vdW": [-0.15, 0.12, 0.38]}, "log10_rate_constant_per_s": {"rev-vdW-DF2": [1.4, 4.1, 6.0], "r²SCAN+rVV10": [-2.8, 0.7, 3.1], "optB88-vdW": [2.1, 4.7, 6.5], "range": [4.9, 4.0, 3.4]}, "unbound_at_this_structure_or_too_weakly_bound_for_a_rate_in": ["RPBE"]}, "in_rev-vdW-DF2": {"bonded": "C to 1 Ir (×5)", "bonds_to_the_slab_Å": {"C12–Ir(s)": [2.21], "C14–Ir(s)": [2.16], "C16–Ir(s)": [2.21], "C18–Ir(s)": [2.43], "C20–Ir(s)": [2.42]}, "own_bonds_Å": {"Ir1–C2": 2.09, "Ir1–C5": 2.13, "C2–C5": 1.44, "Ir1–C7": 2.13, "C5–C7": 1.43, "Ir1–C9": 2.1, "C7–C9": 1.44, "Ir1–C12": 2.46, "C12–C14": 1.51, "Ir1–C16": 2.47, "C14–C16": 1.51, "Ir1–C18": 2.21, "C16–C18": 1.49, "Ir1–C20": 2.21, "C12–C20": 1.49, "C18–C20": 1.47}, "bader_charge_e": 0.15, "bader_charges_e": {"Ir1": 0.52, "C2": -0.07, "C5": -0.08, "C7": -0.08, "C9": -0.07, "C12": -0.17, "C14": -0.11, "C16": -0.16, "C18": -0.19, "C20": -0.19}, "work_function_eV": {"clean": 5.81, "with_it": 4.39}, "d_band_centre_of_the_bonded_atoms_when_clean_eV": -2.03, "largest_move_of_a_slab_atom_Å": 0.1, "wavenumbers_cm-1": "29 32 46 69 76 92 101 149 159 294 333 354 364 411 420 446 482 492 564 656 705 730 773 780 801 804 810 849 862 881 889 907 922 923 927 978 981 987 992 1020 1046 1144 1170 1177 1199 1224 1275 1286 1357 1410 1446 1457 3000 3003 3006 3031 3033 3070 3076 3084 3091 3107 3113", "poses_and_their_eV_above_it_on_the_structures_mesh": [["C to 1 Ir (×5)", 0.0], ["C to 1 Ir", 0.28]], "structure_Å": "Ir1 0.00 0.00 4.17; C2 -1.40 -0.54 5.64; H3 -1.88 0.34 6.07; H4 -2.10 -1.34 5.37; C5 -0.09 -0.95 6.08; H6 0.19 -2.00 6.20; C7 0.93 0.05 6.09; H8 1.97 -0.23 6.23; C9 0.53 1.37 5.66; H10 -0.36 1.85 6.09; H11 1.33 2.08 5.42; C12 -0.42 -1.27 2.11; H13 -0.83 -2.16 2.61; C14 1.07 -1.06 2.04; H15 1.72 -1.70 2.65; C16 1.30 0.43 2.11; H17 2.18 0.84 2.61; C18 -0.03 1.09 2.25; H19 -0.18 2.16 2.42; C20 -1.07 0.06 2.24; H21 -2.14 0.21 2.42; Ir(s) -1.09 -1.64 0.04; Ir(s) 1.63 -1.61 0.03; Ir(s) 1.67 1.11 0.04; Ir(s) -1.13 1.16 0.08"}, "run_times": ["a search for a fragment's poses with the learned potential PET-MAD (146 atoms): 1,692 s on 16 vCPUs (AMD EPYC).", "relaxations with a learned potential, and not DFT (146 atoms): 33 s on one shared H100.", "rev-vdW-DF2 relaxation of a slab, 5 runs (125 to 146 atoms): 186 to 2,190 s each on 16 vCPUs (AMD EPYC, Intel Xeon).", "a run of the DFT code that needed more memory, 2 runs (125 to 146 atoms): 365 to 591 s each on 16 vCPUs (Intel Xeon).", "rev-vdW-DF2 single point on a slab, with a search for lower electronic states, 2 runs (125 to 146 atoms): 602 to 1,316 s each on 32 vCPUs (AMD EPYC, Intel Xeon).", "r²SCAN+rVV10 single point on a slab, with a search for lower electronic states, 2 runs (125 to 146 atoms): 524 to 636 s each on 16 vCPUs (AMD EPYC).", "optB88-vdW single point on a slab, with a search for lower electronic states, 2 runs (125 to 146 atoms): 178 to 250 s each on 16 vCPUs (AMD EPYC).", "RPBE single point on a slab, with a search for lower electronic states, 2 runs (125 to 146 atoms): 165 to 221 s each on 16 vCPUs (AMD EPYC, Intel Xeon).", "rev-vdW-DF2 single point on a slab, with a search for lower electronic states (125 atoms): 92 s on 16 vCPUs (AMD EPYC).", "rev-vdW-DF2 force constants of an adsorbate by finite differences in the DFT code, 4 runs (146 atoms): 1,510 to 5,436 s each on 16 vCPUs (AMD EPYC, Intel Xeon)."]}